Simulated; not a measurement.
{"formula": "Eu2SnBr6", "space_group": "R-3m", "property": "Bader charges", "method": {"name": "r²SCAN+rVV10, with Bader's analysis of the density", "program": "our DFT code", "known_error": "In our tests on over 100 crystals, our DFT code's and VASP's mean charges of an element differed by 0.01 e in the median, and by about 0.3 e at most, in perchlorates, where our DFT code's match a calculation with all the electrons."}, "notes": ["Sites are numbered by element in the order of the structure's list, and are given only where an element's atoms differ by 0.05 e or more.", "A Bader charge is not an oxidation state: in a salt it's usually smaller, and in an alloy it also counts how the atoms share the space.", "Our own script averages the atoms' charges, and gives any maximum of the density on a bond between two like atoms of a non-metal or metalloid to those atoms.", "Electrons between the atoms, as in an electride, count as an atom's unless the density has a maximum there.", "The values leave out spin–orbit coupling.", "The remaining notes are on the crystal's structure and ground state.", "r²SCAN can make the volume of a compound of divalent Eu 5% too small."], "caution": "The crystal's structure or ground state is in some doubt; see the notes after the results.", "structure": {"cell": {"a": 4.414, "c": 55.668}, "sites": [["Eu", "6c", 0, 0, 0.4439], ["Sn", "3a", 0, 0, 0], ["Br", "6c", 0, 0, 0.0819], ["Br", "6c", 0, 0, 0.1939], ["Br", "6c", 0, 0, 0.3046]], "relaxed_in": "r²SCAN+rVV10", "starting_structure": "a calculated one from the Open Quantum Materials Database"}, "values": {"mean_charges_e": {"Eu": 1.53, "Sn": 1.19, "Br": -0.71}, "charges_of_unlike_sites_e": {"Br1": -0.76, "Br2": -0.76, "Br3": -0.6}, "mean_basin_volumes_Å3": {"Eu": 21.2, "Sn": 24.1, "Br": 40.6}}, "ground_state": {"method": "r²SCAN+rVV10", "program": "our DFT code", "energy_above_hull_meV_per_atom": 61, "magnetic_order": "ferromagnetic", "kind_of_order_is_decided_in_this_method": false}, "notes_on_the_results": {"notes": ["The remaining notes are on the crystal's structure and ground state.", "The magnetic order is undecided, since the lowest states are too close to rank with confidence.", "r²SCAN puts europium's filled 4f states too high, which often closes a gap, and then makes its magnetic order unreliable. In that functional the crystal's electrons nearly fill whole bands, so the real one may well be a semiconductor.", "Spin–orbit coupling takes the ground state's density of states at the Fermi level from 0.15 to 0.28 per eV per atom.", "r²SCAN+rVV10 can choose the wrong magnetic order in a metal."]}, "run_times": {"this_property": ["Our DFT code, r²SCAN+rVV10 single point with Bader charges (9 atoms, 361 k-points, spin-polarised): 52 s on 16 vCPUs (Intel Xeon)."]}}